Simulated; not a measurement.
{"formula": "Er2S3", "space_group": "P2_1/m", "property": "relaxed structure and ground state", "method": {"name": "AM05", "program": "VASP 6.6.1", "in_general": "The crystal is relaxed with density functional theory in VASP, a plane-wave PAW code, using AM05, a GGA functional, with spin. DFT starts from a learned potential's guess (PET-MAD or PET-OMat) where that lies near the starting structure, and from the starting structure too where the guess goes far. A few collinear magnetic orders are tried wherever a moment survives, and the relaxation keeps the starting symmetry unless such an order lowers it. All this is at 0 K, for perfectly ordered crystals, without zero-point energy, spin–orbit coupling, a Hubbard U or long-range dispersion forces. VASP gives the energies, forces and stresses, and our own optimiser moves the atoms and the cell, with the stress corrected for the finite cutoff.", "caveats": ["Holding 4f in the core can leave false steps in formation energy against La and Lu, which keep it in the valence. We haven't measured them in AM05. A frozen 4f shell overstates the lanthanides' contraction. In our r²SCAN tests against measured cells, insulators' volumes were typically 2% too large with Pr or Nd and 1 to 2% too small with Dy to Tm, against 0.5% too large with Y, La or Lu.", "Our PAW files hold the 4f electrons of Er in the core, as those of a trivalent ion, so its 4f moments and levels are left out unless a method treats that shell by name."]}, "notes": ["Er is calculated as trivalent, with its 4f electrons held in the core, so their moment and levels are left out.", "Holding 4f in the core can leave false steps in formation energy against La and Lu, which keep it in the valence. We haven't measured them in AM05. A frozen 4f shell overstates the lanthanides' contraction. In our r²SCAN tests against measured cells, insulators' volumes were typically 2% too large with Pr or Nd and 1 to 2% too small with Dy to Tm, against 0.5% too large with Y, La or Lu."], "values": {"volume_Å3_per_atom": 22.48, "density_g_per_cm3": 6.36, "band_gap_eV": 1.29, "least_direct_gap_eV": 1.29, "magnetic_order_without_4f_moments": "none"}, "structure": {"cell": {"a": 10.005, "b": 3.94, "c": 17.305, "beta": 98.66}, "sites": [["Er", "2e", 0.015, 0.25, 0.1009], ["Er", "2e", 0.3104, 0.25, 0.4788], ["Er", "2e", 0.3115, 0.25, 0.7791], ["Er", "2e", 0.376, 0.25, 0.0701], ["Er", "2e", 0.669, 0.25, 0.7185], ["Er", "2e", 0.9509, 0.25, 0.3851], ["S", "2e", 0.1325, 0.25, 0.9682], ["S", "2e", 0.1811, 0.25, 0.3181], ["S", "2e", 0.2325, 0.25, 0.6264], ["S", "2e", 0.4467, 0.25, 0.9248], ["S", "2e", 0.4935, 0.25, 0.2318], ["S", "2e", 0.5478, 0.25, 0.5757], ["S", "2e", 0.7882, 0.25, 0.8694], ["S", "2e", 0.8639, 0.25, 0.2187], ["S", "2e", 0.8856, 0.25, 0.5331]], "relaxed_in": "AM05", "starting_structure": "a measured one from the Crystallography Open Database", "before_relaxation": {"space_group": "P2_1/m", "cell": {"a": 10.072, "b": 3.976, "c": 17.389, "beta": 98.66}, "sites": [["Er", "2e", 0.0132, 0.25, 0.1014], ["Er", "2e", 0.311, 0.25, 0.4794], ["Er", "2e", 0.313, 0.25, 0.7796], ["Er", "2e", 0.3755, 0.25, 0.07], ["Er", "2e", 0.6705, 0.25, 0.7188], ["Er", "2e", 0.9508, 0.25, 0.3849], ["S", "2e", 0.1331, 0.25, 0.9685], ["S", "2e", 0.1795, 0.25, 0.3171], ["S", "2e", 0.2321, 0.25, 0.6269], ["S", "2e", 0.4474, 0.25, 0.9244], ["S", "2e", 0.4925, 0.25, 0.2323], ["S", "2e", 0.5481, 0.25, 0.5762], ["S", "2e", 0.7892, 0.25, 0.8688], ["S", "2e", 0.863, 0.25, 0.2176], ["S", "2e", 0.8847, 0.25, 0.5335]]}}, "measured": ["Measured at an unlisted temperature: a = 10.072 Å, b = 3.976 Å, c = 17.389 Å and β = 98.66° (Journal of Alloys and Compounds 323, 91, 2001; COD 1526828). The relaxed volume is 2.0% smaller. In the measured cell, the relaxed fractional coordinates put every atom within 0.03 Å of its measured place."], "notes_on_the_results": {"notes": ["Relaxed Er₂S₃: space group P2_1/m, 30 atoms in the primitive cell, 22.48 Å³ per atom, 6.36 g/cm³", "Neighbours: Er1 and Er3 have 6 S at 2.64 to 2.80 Å [ErS₆ octahedron, angles 77 to 109°]. Er2, Er4 and Er6 have 7 S at 2.64 to 2.88 Å. Er5 has 6 S at 2.58 to 2.77 Å [ErS₆ octahedron, angles 84 to 98°]. S1, S2, S3 and S8 have 4 Er at 2.61 to 2.88 Å. S4 and S6 have 4 Er at 2.58 to 2.71 Å. S5 and S7 have 5 Er at 2.70 to 2.87 Å. S9 has 5 Er (1 at 2.74, 2 at 2.77 and 2 at 2.80 Å). The shortest Er–Er distance is 3.72 Å.", "Elemental S couldn't be calculated in AM05, so there is no formation energy.", "Magnetism: no moments survive from a start with parallel spins. Er's 4f moment is left out, since its 4f electrons are held in the core.", "Band gap (AM05): 1.29 eV, direct, at Γ."]}, "run_times": {"this_calculation": ["The learned potential PET-OMat, first guess at the structure, which DFT may not use (30 atoms): 8 s on 4 vCPUs (Intel Xeon).", "VASP, AM05 single point, 2 runs (30 atoms): 77 s (8 k-points, spin-polarised, light settings) and 1.8 min (30 k-points) on 32 vCPUs (AMD EPYC).", "The learned potential PET-OMat, finite-difference Hessian to precondition DFT's relaxation (30 atoms): 10 s on 4 vCPUs (Intel Xeon).", "VASP, AM05 relaxation (30 atoms, 8 k-points, 3 steps): 2.6 min on 32 vCPUs (AMD EPYC).", "VASP, AM05 single point with band energies (30 atoms, 16 k-points, bands at 57 k-points): 4.5 min on 32 vCPUs (Intel Xeon).", "Together these used 5.4 vCPU-hours."]}}